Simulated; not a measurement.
{"formula": "Zr2ON2", "space_group": "P1", "property": "orbital make-up of the electronic states", "method": {"name": "r²SCAN, with Löwdin's projections of the states", "program": "our DFT code", "known_error": "In our tests on 61 crystals, our DFT code and VASP agreed within 0.05 eV on a centre and 1 point on a share nine times in ten, but another choice of orbitals often changes a share by 10 to 60% of itself, and typically moves a centre by 0.1 eV, or by 0.3 for an early metal's d and 0.7 for a metal's p."}, "notes": ["Our DFT code projects the states on free atoms' orbitals, made orthogonal by Löwdin's method, and our own script averages over energy, so counts and shares are approximate.", "A shell's centre is the mean energy of the middle 80% of its filled states, over all its element's atoms, and its marks are the means around their 10% and 90% points. Its count includes its share of the bonds, so a formally empty shell has one too.", "What a shell has below the lowest energy that is counted, as in the 2s bands of N, O and F, is left out, so its count can be short.", "Energies are from the valence-band top, and states are counted down to −12 eV. A shell may have gaps between its marks, so its centre is a mean and needn't be a level. Weight in a distant band can pull a mark far out, and the centre too.", "The shares of the highest filled and the lowest empty state are means over any states that are degenerate with them. Those within 0.3 eV can differ, since a flatter band nearby can outweigh that state.", "The rest of the states lies in shells that aren't named, such as most elements' outer s, or in no orbital, as between the atoms. Most metals' empty p shells aren't projected on, so their neighbours' counts and shares take in part of that weight.", "The remaining notes are on the crystal's structure and ground state.", "The gap in r²SCAN is typically 20 to 30% too narrow, by our tests."], "caution": "The crystal's structure or ground state is in some doubt; see the notes after the results.", "structure": {"cell": {"a": 8.776, "b": 8.782, "c": 8.79, "alpha": 109.61, "beta": 109.26, "gamma": 109.42}, "sites": [["Zr", "1a", 0, 0, 0], ["Zr", "1a", 0.0065, 0.5077, 0.5011], ["Zr", "1a", 0.042, 0.7749, 0.3109], ["Zr", "1a", 0.217, 0.7411, 0.031], ["Zr", "1a", 0.246, 0.5297, 0.2721], ["Zr", "1a", 0.259, 0.0361, 0.786], ["Zr", "1a", 0.299, 0.3187, 0.5344], ["Zr", "1a", 0.4642, 0.2857, 0.2518], ["Zr", "1a", 0.5001, 0.5631, 0.0586], ["Zr", "1a", 0.5091, 0.062, 0.5622], ["Zr", "1a", 0.5448, 0.7927, 0.8242], ["Zr", "1a", 0.7183, 0.2472, 0.0305], ["Zr", "1a", 0.7448, 0.0232, 0.275], ["Zr", "1a", 0.7568, 0.5435, 0.7828], ["Zr", "1a", 0.8021, 0.8298, 0.5493], ["Zr", "1a", 0.9718, 0.2835, 0.7458], ["O", "1a", 0.0304, 0.2589, 0.5195], ["O", "1a", 0.2402, 0.0722, 0.5475], ["O", "1a", 0.27, 0.0008, 0.0225], ["O", "1a", 0.2826, 0.5744, 0.5557], ["O", "1a", 0.5312, 0.5694, 0.3301], ["O", "1a", 0.7269, 0.2736, 0.3002], ["O", "1a", 0.7717, 0.3066, 0.832], ["O", "1a", 0.7864, 0.795, 0.2717], ["N", "1a", 0.0192, 0.7626, 0.5542], ["N", "1a", 0.0335, 0.0809, 0.7979], ["N", "1a", 0.2182, 0.266, 0.2534], ["N", "1a", 0.2247, 0.4882, 0.0132], ["N", "1a", 0.2978, 0.8054, 0.3199], ["N", "1a", 0.4811, 0.987, 0.7656], ["N", "1a", 0.4855, 0.8133, 0.0509], ["N", "1a", 0.4977, 0.3049, 0.0177], ["N", "1a", 0.5123, 0.5201, 0.8142], ["N", "1a", 0.5297, 0.2907, 0.5098], ["N", "1a", 0.7168, 0.0269, 0.5132], ["N", "1a", 0.7407, 0.7589, 0.7341], ["N", "1a", 0.8002, 0.0463, 0.0597], ["N", "1a", 0.9807, 0.7741, 0.0558], ["N", "1a", 0.9827, 0.497, 0.2348], ["N", "1a", 0.9942, 0.5405, 0.7479]], "relaxed_in": "r²SCAN", "starting_structure": "a calculated one from the Materials Project"}, "values": {"filled_shells": {"Zr 4d": {"electrons_per_atom": 1.9, "centre_eV": -3.19, "lower_mark_eV": -4.9, "upper_mark_eV": -1.2}, "O 2p": {"electrons_per_atom": 4.9, "centre_eV": -3.99, "lower_mark_eV": -5.1, "upper_mark_eV": -1.8}, "N 2p": {"electrons_per_atom": 4.2, "centre_eV": -2.09, "lower_mark_eV": -3.9, "upper_mark_eV": -0.6}}, "shares_within_0.3_eV_of_the_valence_band_top_percent": {"N 2p": 82, "Zr 4d": 9, "O 2p": 5, "the rest": 4}, "shares_within_0.3_eV_of_the_conduction_band_bottom_percent": {"Zr 4d": 90, "N 2p": 5, "O 2p": 2, "the rest": 2}, "shares_of_the_highest_filled_state_percent": {"N 2p": 88, "Zr 4d": 5, "O 2p": 2, "the rest": 4}, "shares_of_the_lowest_empty_state_percent": {"Zr 4d": 92, "N 2p": 5, "O 2p": 2, "the rest": 2}}, "ground_state": {"method": "r²SCAN", "program": "our DFT code", "energy_above_hull_meV_per_atom": 6, "magnetic_order": "none"}, "notes_on_the_results": {"notes": ["The remaining notes are on the crystal's structure and ground state.", "The crystal lies 6 meV per atom above another structure of this formula, one from the Materials Project in space group P1 too but with its atoms arranged differently."]}, "run_times": {"this_property": ["Our DFT code, r²SCAN single point with density of states (40 atoms, 4×4×4 k-mesh, 8×8×8 k-mesh for the density of states): 19 min on 16 vCPUs (Intel Xeon)."]}}